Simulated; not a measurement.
{"material": "amorphous Sb₄₆Se₅₄", "family": "selector and phase-change alloys", "design": {"base": "Se", "second": "Sb", "second_percent": 46, "third": null, "third_percent": 0, "fourth": null, "fourth_percent": 0}, "nominal_atomic_percent": {"Sb": 46.0, "Se": 54.0}, "method": "A learned potential (a NEP) cooled 6 melts of about 100 atoms (starting temperature 1200 K) at 0.7 to 2.1 K/ps, under 0.3 GPa, and another, PET-MAD, annealed them. r²SCAN+rVV10 then relaxed each glass's atoms and volume at 0 K. The melts were cooled under a load, which was chosen to bring six trial glasses near their measured densities. So fast a quench leaves more disorder than a real glass has, and the composition may really crystallise or unmix. The cells were relaxed in r²SCAN+rVV10 at one k-point, without spin, first by VASP and then more tightly by our DFT code, which moved a cell's atoms by up to 1.10 Å. The density, the neighbours, the spectrum and HSE06's levels are our DFT code's, of the cells as it left them. The moduli, the formation energy and any dielectric constant are VASP's, of the cells as VASP had left them. A cell counts as relaxed if no force is over 0.15 eV/Å. A learned potential proposes how the ions follow a strain or a field, and directions in which it slides are pinned. That can leave one cell's modulus a fifth too high. The moduli are Voigt's averages, an upper bound. Neighbours are counted within 0.4 Å of the sum of their covalent radii but not across four-membered rings, and their means are over the atoms. The mean bond length averages each kind of bond's median. The formation energy is from the elements' crystals and molecules, whose runs had their own cutoff and k-meshes, with no correction. The electrons' responses are plain r²SCAN's. The spectrum is our DFT code's, of independent electrons on a 2×2×2 mesh, with the empty bands raised by HSE06's shift. Tauc's line is fitted where α is 100,000 to 400,000 per cm. The index is at 1550 nm, from that spectrum alone. The index leaves out the defects' absorption, below the Tauc gap or under 0.25 eV in r²SCAN. From that cut up to the foot of the range of Tauc's fit, or to 0.2 eV above the cut if that is higher, ε₂ is capped by a curve of Tauc's form, (1 − cut/E)², which is scaled to meet the spectrum there, so that ε₂ falls to zero with no step. That shape is a choice. The index's standard error holds the cut and the cap still. A nearly gapless cell's index can be a fifth from the others'. In plain r²SCAN the mean gap of the cells is 0.87 eV at Γ, but 0.73 eV on the spectrum's mesh, so a gap at Γ can overstate a cell's band gap.", "check_against_measurements": {"summary": "Against measurements on chalcogenide films and glasses, this method's mean error, and its root-mean-square error in a change, were: density 3% low and 4% (32 cases, and 1 with no value); Young's modulus 14% low and 20% (32 cases); index 7% high and 11% (18 cases); dielectric constant κ 4% high and 24% (8 cases, and 2 with no value); Tauc gap 22% low and 29% (27 cases). Over amorphous materials of all sorts, they were 1% high and 2% for 50 bond lengths, and 1% high and 13% for 53 coordination numbers. Between like materials the Tauc gap did no better than predicting no change. There were too few cases to judge dielectric constant κ. No formation energy or thermal conductivity was compared. The check didn't have the cap on the spectrum, or our DFT code's relaxation, spectra and levels, so the errors with those are untested.", "properties": {"density": {"bar": "met", "least_change_taken_as_resolved": "10%"}, "Young's modulus": {"bar": "missed, with an error in a change of 20%, against a bar of 13% and 44% for predicting no change", "least_change_taken_as_resolved": "22%"}, "refractive index": {"bar": "missed, with an error in a change of 11%, against a bar of 3.5% and 22% for predicting no change", "least_change_taken_as_resolved": "13%"}, "mean bond length": {"bar": "missed, with an error in a change of 2.7% among films, against a bar of 2% and 22% for predicting no change", "least_change_taken_as_resolved": "4%"}, "mean coordination number": {"bar": "missed, with an error in a change of 13% (15% among films), against a bar of 10% and 69% for predicting no change", "least_change_taken_as_resolved": "17%"}}, "failed": {"Tauc gap, between like materials": "an error in a change of 29%, against a bar of 9% and 24% for predicting no change"}}, "density_g_per_cm3": {"mean": 5.311, "standard_error": 0.025, "cells": 6}, "youngs_modulus_gpa": null, "refractive_index": {"mean": 3.531, "standard_error": 0.044, "cells": 6}, "static_dielectric_constant": {"mean": 28.364, "standard_error": 2.062, "cells": 3}, "tauc_gap_ev": {"mean": 1.065, "standard_error": 0.044, "cells": 6}, "mean_coordination": {"mean": 2.58, "standard_error": 0.016, "cells": 6}, "mean_bond_length_angstrom": {"mean": 2.67, "standard_error": 0.003, "cells": 6}, "formation_energy_ev_per_atom": {"mean": -0.153, "standard_error": 0.003, "cells": 6}, "reuss_lower_bound_on_youngs_modulus_gpa": null, "neighbours": {"Sb": {"Sb": {"number": 0.659, "median_distance_angstrom": 2.913}, "Se": {"number": 2.475, "median_distance_angstrom": 2.638}}, "Se": {"Sb": {"number": 2.108, "median_distance_angstrom": 2.638}}}, "spectrum": {"note": "Near and below the gap it includes the defect states that so fast a quench leaves. There one cell's transition can dominate, and so coarse a mesh can exaggerate it.", "photon_energy_ev": [0.1, 0.6, 1.1, 1.6, 2.1, 2.6, 3.1, 3.6, 4.1], "epsilon_2": [0.0, 0.0, 0.865, 4.234, 8.61, 12.377, 14.505, 15.009, 13.868]}, "each_cells_hse06_gap_between_levels_at_gamma_ev": [1.261, 0.777, 1.282, 1.127, 1.294, 1.237], "hse06_shift_of_the_spectrum_ev": 0.326, "each_cells_refractive_index": [3.446, 3.648, 3.452, 3.681, 3.49, 3.463], "notes_on_the_results": {"why_null": "Values of youngs_modulus_gpa and reuss_lower_bound_on_youngs_modulus_gpa that aren't known to be sound are left out.", "remarks": ["1 of the 6 melts showed Bragg peaks at first, and ended amorphous only when cooled again, faster.", "Cell 4 gave no response to a field. As VASP had left it, its ε∞ was very uneven or far too large, as a level in the gap can make it, and is left out.", "HSE06's highest filled and lowest empty levels at Γ may be a defect's.", "HSE06's shift is how much further apart it puts the six levels on each side of the gap, on average, than r²SCAN does.", "Tauc's line is fitted to the cells' mean r²SCAN spectrum of independent electrons, raised by HSE06's shift, where α is 100,000 to 400,000 cm⁻¹.", "The cells that have a spectrum have a mean density of 5.311 g/cm³.", "The index depends on the place and the shape of its cut. With a linear ramp from 0.2 eV below the cut to 0.2 eV above it, in place of the cap, it would be 3.571."]}, "run_times": ["melt and quench on a learned NEP in LAMMPS, and an anneal on PET-MAD-S 1.6, 6 runs (100 atoms): 689 to 873 s each on 4 vCPUs (Intel Xeon).", "r²SCAN+rVV10 relaxation in our DFT code, 6 runs (100 atoms): 82 to 533 s each on 8 vCPUs (AMD EPYC, Intel Xeon).", "r²SCAN optical spectrum and HSE06 levels in our DFT code, 6 runs (100 atoms): 172 to 287 s each on 16 vCPUs (Intel Xeon)."]}